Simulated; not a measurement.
{"formula": "Zr4FeZn", "space_group": "P4/mcc", "property": "relaxed structure and formation energy", "method": {"name": "r²SCAN", "program": "dft", "known_error": "On magnetic metals in our tests, it missed measured formation enthalpies by 0.08 eV per atom and volumes by 2% on average. Its competing phases and elements may have used any of our builds. Put on one zero, their energies agreed within 0.13 meV per atom in nine of ten, but about one magnetic run in fifty ended in another state."}, "notes": ["A learned potential took the relaxation's first steps, and DFT finished it. No distortion of lower symmetry was looked for, except any that an order of spins or orbitals brings, so the crystal may be unstable against one.", "The hull is built from a list of measured and predicted phases of these elements, in the same method. Most of those were relaxed by a learned potential and then loosely by DFT, which in a few left the potential's cell as it was.", "In our tests the cohesive energies of 22 transition metals missed by 0.4 eV per atom on average, and a compound carries its elements' errors in proportion.", "The states at the Fermi level are averaged over about 0.1 eV.", "The formation energy is relative to ω-Zr (lower in r²SCAN than its usual form), ferromagnetic bcc Fe and hcp Zn.", "Our list of phases has no other structure of this formula, so none was compared.", "r²SCAN puts the magnetic metals Cr, Fe and Co too low in energy beside many of their compounds, so one that has been made can seem unstable, most of all where that element is among its competing phases. In our tests, the formation energies of CoSb, Co₂P, Zr₂Co, HfCo₂, FeGe, FeSi and Cr₃Si lay about 0.1 to 0.2 eV per atom above measured ones, but those of Pt's alloys with Cr or Fe (CrPt₃, FePt, FePt₃ and Fe₃Pt) lay about as far below.", "r²SCAN can give a metal moments that are too large, or that the real one lacks, and can choose the wrong order."], "values": {"formation_energy_eV_per_atom": -0.1, "energy_above_hull_meV_per_atom": 57, "cohesive_energy_eV_per_atom": 4.92, "band_gap_eV": 0.0, "states_at_fermi_level_per_eV_per_atom": 1.04, "unenhanced_sommerfeld_coefficient_mJ_per_K2_per_mol_of_atoms": 2.44, "density_g_per_cm3": 6.86, "volume_Å3_per_atom": 19.62, "magnetic_order": "antiferromagnetic", "kind_of_order_is_decided_in_this_method": true, "net_moment_μB_per_formula_unit": 0.0, "dimensions_of_bonding": 3, "is_polar": false, "nearest_neighbours_Å": {"Fe–Fe": 2.64, "Zn–Zn": 2.64, "Zr–Fe": 2.76}, "neighbours": {"Zr": "2 Fe at 2.76 Å, 2 Zn at 2.90 Å and 11 Zr at 3.03 to 3.66 Å", "Fe": "2 Fe at 2.64 Å and 8 Zr at 2.76 Å", "Zn": "2 Zn at 2.64 Å and 8 Zr at 2.90 Å"}, "lowest_mixture_of_other_formulas": [{"formula": "Zr", "share_of_atoms": 0.417}, {"formula": "ZrZn", "space_group": "Pm-3m", "share_of_atoms": 0.333, "formation_energy_eV_per_atom": -0.322, "structure_is_from": "the Materials Project"}, {"formula": "ZrFe2", "space_group": "Fd-3m", "share_of_atoms": 0.25, "formation_energy_eV_per_atom": -0.199, "structure_is_from": "the Materials Project"}], "energy_above_that_mixture_meV_per_atom": 57}, "structure": {"cell": {"a": 6.673, "c": 5.288}, "sites": [["Zr", "8m", 0.1514, 0.331, 0], ["Fe", "2a", 0, 0, 0.25], ["Zn", "2c", 0.5, 0.5, 0.25]], "relaxed_in": "r²SCAN", "before_relaxation": {"source": "a calculated one from the Alexandria database", "space_group": "P4/mcc", "cell": {"a": 6.53, "c": 5.531}, "sites": [["Zr", "8m", 0.1492, 0.3198, 0], ["Fe", "2a", 0, 0, 0.25], ["Zn", "2c", 0.5, 0.5, 0.25]]}}, "run_times": {"relaxation_and_ground_state": ["The learned potential PET-OMat, first guess at the structure, which DFT may not use (12 atoms): 12 s on 4 vCPUs (AMD EPYC).", "r²SCAN single point, 9 runs (12 atoms): from 13 s (180 k-points, light settings) to 33 s (160 k-points, spin-polarised, light settings) on 4 vCPUs (AMD EPYC), summing to 3.7 min.", "r²SCAN single point, 12 runs (spin-polarised): from 14 s (24 atoms, 90 k-points, light settings) to 33 s (24 atoms, 192 k-points) on 16 vCPUs (AMD EPYC), summing to 4.3 min.", "r²SCAN relaxation, 3 runs (spin-polarised): from 12 s (12 atoms, 160 k-points, 2 steps) to 34 s (12 atoms, 160 k-points, 10 steps) on 16 vCPUs (AMD EPYC), summing to 72 s.", "r²SCAN single point with band energies (24 atoms, 192 k-points, bands at 72 k-points, spin-polarised): 71 s on 16 vCPUs (AMD EPYC).", "Together these used 2.0 vCPU-hours."]}}